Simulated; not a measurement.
{"formula": "ScHf2InC", "space_group": "P4/mmm", "property": "electric field gradients and quadrupole couplings", "method": {"name": "r²SCAN", "program": "dft", "known_error": "In our tests on 74 crystals, 83 quadrupole couplings of various elements lay typically 10% from the measured ones, and within 25% four times in five, though small ones can be far off."}, "notes": ["The gradients are for atoms at rest. Vzz is the tensor's principal value of largest size. A coupling is the size of eQVzz/h, for the isotope's tabulated quadrupole moment Q (Stone, IAEA, INDC(NDS)-0833, 2021).", "Spin–orbit coupling is left out, which can move the gradients at and beside Hf and In. In our tests it moved some heavy elements' by next to nothing, and Bi's in Bi₂Se₃ by over half."], "caution": "Some of these results are doubtful; see the notes after them.", "values": {"sites": {"Sc": {"Vzz_1e21_V_per_m2": -9.28, "asymmetry": 0.0, "isotope": "45Sc", "quadrupole_coupling_size_MHz": 49.3, "highest_NQR_line_MHz": 10.6}, "Hf": {"Vzz_1e21_V_per_m2": -61.4, "asymmetry": 0.19, "isotope": "177Hf", "quadrupole_coupling_size_MHz": 5001, "highest_NQR_line_MHz": 1068}, "In": {"Vzz_1e21_V_per_m2": 0.19, "asymmetry": 0.0, "Vzz_axis": "along c", "isotope": "115In", "quadrupole_coupling_size_MHz": 3.56, "highest_NQR_line_MHz": 0.594}, "C": {"Vzz_1e21_V_per_m2": 0.58, "asymmetry": 0.0}}}, "structure": {"cell": {"a": 4.5, "c": 4.521}, "sites": [["Sc", "1a", 0, 0, 0], ["Hf", "2e", 0, 0.5, 0.5], ["In", "1c", 0.5, 0.5, 0], ["C", "1b", 0, 0, 0.5]], "relaxed_in": "r²SCAN", "starting_structure": "a calculated one from the Alexandria database"}, "ground_state": {"method": "r²SCAN", "program": "dft", "energy_above_hull_meV_per_atom": 62, "magnetic_order": "none"}, "notes_on_the_results": {"notes": ["By Löwdin's projections, In's p orbital along the axis of Vzz holds 0.91 electrons, and the two across it 0.93 each on average. These counts move charge from anions to cations, so they compare only between sites with like neighbours, and to about 0.03 electron. In our tests an imbalance of under 0.2 electron followed the gradient poorly.", "At Sc, Hf and C, a coarser mesh of k-points may change the gradient by up to a quarter, or by 0.04 × 10²¹ V/m² where it is small."]}, "run_times": {"this_property": ["r²SCAN single point with electric field gradients, 2 runs (5 atoms): 21 s (2,016 k-points) and 38 s (4,312 k-points) on 4 vCPUs (AMD EPYC).", "r²SCAN single point (5 atoms, 972 k-points): 17 s on 4 vCPUs (AMD EPYC).", "Together these used 5.1 vCPU-minutes."]}}